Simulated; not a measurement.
{"formula": "Zn2SnO4", "space_group": "P4_122", "property": "a dopant's or impurity's charge states, levels and formation energy", "of": {"defect": "interstitial Mn"}, "series": ["Guests between the atoms in Zn2SnO4 (P4_122)", "Mn between the atoms in different crystals"], "results": {"r²SCAN": {"method": {"name": "r²SCAN supercell at one k-point, searched from several starting structures in PBEsol, corrected for its size, and set against HSE06's band edges, with the energies of the states that are stable or nearly so from a larger supercell of 280 atoms", "program": "VASP 6.6.1 for the supercells and the alignment of the band edges, and our DFT code for the host's permittivities, gap in HSE06 and competing phases, with our own scripts for the search, the relaxations and the size correction", "known_error": "As it's run here, against 10 measured levels of interstitials (all in Si or Ge), this method was 0.08 eV off on average, or 7% of the gap (18% at worst), where guessing mid-gap is 27% off. Any that it didn't find in the gap (2) count as at its edge. That passed our mark. The tests of the method as it's run here weren't blind: the calculation, and our rules for which values count, were refined after results on those cases had been seen, though nothing was fitted to them. Formation energies were checked only for 8 interstitial 3d metals in Si, and were 0.43 eV (16%) from measured ones on average, and mostly too low.", "formation_energies": "They are VASP's, all lowered by 0.24 eV, which is our DFT code's difference from it on single points at a charge of +3, each with its own elements. That is because VASP's PAW files here are lighter. At a charge of +4 the shifted energy still lies about 0.11 eV above our DFT code's."}, "values": {"host_band_gap_in_HSE06_eV": 3.27, "stable_charges": [4, 3, 2, 1], "further_charges_may_be_stable": true, "transition_levels": [{"charges": "+4/+3", "above_valence_band_eV": 1.36, "below_conduction_band_eV": 1.91}, {"charges": "+3/+2", "above_valence_band_eV": 2.24, "below_conduction_band_eV": 1.03}, {"charges": "+2/+1", "above_valence_band_eV": null, "below_conduction_band_eV": null}], "formation_energy_with_fermi_level_at_valence_band_top_eV": {"+4": -7.06, "+3": -5.7, "+2": -3.46, "+1": null}, "formation_energy_with_fermi_level_in_mid_gap_eV": -0.79, "growth_for_these_energies": {"favours_the_defect": "most", "chemical_potentials_from_elements_at_0_K_eV": {"Mn": -1.29}, "in_equilibrium_with": ["the phases into which the crystal would decompose, in its place", "elemental Sn", "solid ZnO from the Materials Project", "solid SnO₂ from the Materials Project", "solid ZnMn₂O₄ from the Materials Project"]}, "unpaired_electrons": {"+4": 3, "+3": 4, "+2": 5}, "capture_of_a_carrier": {"charge_before": 4, "captures": "electron", "zero_phonon_line_eV": 1.91, "relaxation_energy_eV": null, "mean_phonon_energy_meV": null, "huang_rhys_factor": null, "classical_barrier_to_nonradiative_capture_eV": null, "emission_peak_if_radiative_eV": null, "emission_width_at_300_K_eV": null}}, "bader_charges": {"method": "Bader's partition of r²SCAN's density in our DFT code, on VASP's structures and spins, in units of e. They are usually much smaller than formal charges.", "by_the_cell's_charge": {"+4": {"guest": 2.0, "nearest_neighbours": [{"element": "O", "count": 6, "mean_charge": -1.22, "in_the_perfect_crystal": -1.3}]}, "+3": {"guest": 1.81, "nearest_neighbours": [{"element": "O", "count": 6, "mean_charge": -1.28, "in_the_perfect_crystal": -1.3}]}, "+2": {"guest": 1.47, "nearest_neighbours": [{"element": "O", "count": 4, "mean_charge": -1.33, "in_the_perfect_crystal": -1.3}]}}}, "second_code": {"method": "Our DFT code repeated the stable states in r²SCAN as single points on VASP's structures and spins, with its own PAW files and its own energies of the elements. It then searched each for a lower electronic state, with the spin free and the atoms held. The structures, the band edges, any change in a larger supercell and any hydrogen-like estimate are taken from the first calculation, so those aren't checked.", "levels_above_valence_band": {"(+4/+3)": {"VASP_eV": 1.36, "dft_eV": 1.48, "difference_as_percent_of_the_gap": 3.5}, "(+3/+2)": {"VASP_eV": 2.24, "dft_eV": 2.32, "difference_as_percent_of_the_gap": 2.7}}, "formation_energy_from_the_elements_in_mid_gap": {"dft_eV": -2.09, "difference_as_percent": -13.2}, "search_by_charge": {"+4": "It found no state more than 0.05 eV lower.", "+3": "It found no state more than 0.05 eV lower.", "+2": "It found no state more than 0.05 eV lower."}}}, "HSE06": {"method": {"name": "HSE06 supercell at one k-point, with the atoms relaxed from where r²SCAN left them after a search in PBEsol, and also from where the other hybrid did, and corrected for its size, with r²SCAN's changes of energy in a larger supercell of 280 atoms", "program": "Our DFT code, after the semilocal runs in VASP 6.6.1, with our own scripts for the search, the relaxations and the size correction", "known_error": "As it's run here, against 9 measured levels of interstitials (all in Si or Ge), this method was 0.13 eV off on average, or 12% of the gap (28% at worst), where guessing mid-gap is 26% off. Any that it didn't find in the gap (2) count as at its edge. That missed our pass mark, since it lacked over a fifth of the levels. It gave no value for 1 more. The tests of the method as it's run here weren't blind: the calculation, and our rules for which values count, were refined after results on those cases had been seen, though nothing was fitted to them."}, "values": {"host_band_gap_eV": 3.31, "stable_charges": null, "transition_levels": [{"charges": "+4/+3", "above_valence_band_eV": 0.85, "below_conduction_band_eV": 2.46}, {"charges": "+3/+2", "above_valence_band_eV": 2.0, "below_conduction_band_eV": 1.31}, {"charges": "+2/+1", "above_valence_band_eV": null, "below_conduction_band_eV": null}, {"charges": "+1/0", "above_valence_band_eV": null, "below_conduction_band_eV": null}], "capture_of_a_carrier": {"charge_before": 2, "captures": "hole", "zero_phonon_line_eV": 2.0, "relaxation_energy_eV": 2.17, "mean_phonon_energy_meV": null, "huang_rhys_factor": null, "classical_barrier_to_nonradiative_capture_eV": null, "emission_peak_if_radiative_eV": null, "emission_width_at_300_K_eV": null}}}, "DD-RSH-CAM": {"method": {"name": "DD-RSH-CAM supercell at one k-point, with the atoms relaxed from where r²SCAN left them after a search in PBEsol, and corrected for its size, with r²SCAN's changes of energy in a larger supercell of 280 atoms", "program": "Our DFT code, after the semilocal runs in VASP 6.6.1, with our own scripts for the search, the relaxations and the size correction", "known_error": "As it's run here, against 9 measured levels of interstitials (all in Si or Ge), this method was 0.23 eV off on average, or 20% of the gap (54% at worst), and mostly too high, where guessing mid-gap is 26% off. Any that it didn't find in the gap (2) count as at its edge. That missed our pass mark, since it lacked over a fifth of the levels. It gave no value for 1 more. The tests of the method as it's run here weren't blind: the calculation, and our rules for which values count, were refined after results on those cases had been seen, though nothing was fitted to them."}, "values": {"host_band_gap_eV": 4.78, "stable_charges": null, "transition_levels": [{"charges": "+3/+2", "above_valence_band_eV": 2.64, "below_conduction_band_eV": 2.14}, {"charges": "+2/+1", "above_valence_band_eV": null, "below_conduction_band_eV": null}, {"charges": "+1/0", "above_valence_band_eV": null, "below_conduction_band_eV": null}], "capture_of_a_carrier": {"charge_before": 2, "captures": "hole", "zero_phonon_line_eV": 2.64, "relaxation_energy_eV": 2.49, "mean_phonon_energy_meV": null, "huang_rhys_factor": null, "classical_barrier_to_nonradiative_capture_eV": null, "emission_peak_if_radiative_eV": null, "emission_width_at_300_K_eV": null}}}}, "formation_energy_from_the_elements_in_mid_gap": {"about": "The guest comes from its element at 0 K, and any atom that it replaces returns to its own, so no compound limits their chemical potentials. The Fermi level is in the middle of HSE06's gap, and each method has its own lowest charge there. The elements have r²SCAN's structures and magnetic orders in each method, but for weak moments and moves worth under 0.05 eV, and any change that r²SCAN found in a larger supercell is added in each. Unless it's noted otherwise, the r²SCAN and rev-vdW-DF2 values are VASP's, shifted by our DFT code's difference from it on single points in r²SCAN. The HSE06 value comes from the same code and supercells as its levels, with no dispersion forces. The rev-vdW-DF2 value comes from single points in VASP on r²SCAN's structures and spins, at each charge within 0.5 eV of the lowest in r²SCAN. HSE06's and rev-vdW-DF2's formation energies haven't been checked against measurements. The charge in mid-gap is +3 in r²SCAN, +4 in rev-vdW-DF2. The shift of VASP's values is 0.24 eV downwards.", "r²SCAN": {"program": "VASP, shifted towards our DFT code", "charge": 3, "energy_eV": -2.09}, "HSE06": {"no_value": "It isn't settled in this method."}, "rev-vdW-DF2": {"program": "VASP, shifted towards our DFT code", "charge": 4, "energy_eV": -1.33}, "agreement": {"on_the_sign": "they agree", "spread_eV": 0.76, "spread_as_percent_of_the_mean_size": 44}}, "explaining_quantities": {"about": "These are for the first supercell, and the charges that came out stable, except those whose energy is only an estimate. Each functional relaxes from the last one's structure, and stops once it's predicted to gain under 8 meV more (16 in r²SCAN, after its first step), so distances may be a few hundredths of an Å off its own minimum, or still the last one's. One k-point can split bonds that should be equal, by as much as 6% for a soft centre in a narrow gap, and so a splitting of that size doesn't show a real distortion. A guest's move off its site may be false too. Orbitals are Kohn–Sham ones at the supercell's one k-point, which misses the band edges, and count from that functional's own valence-band top with no correction for the cell's charge, so they aren't transition levels. The nearest atoms needn't all be bonded.", "host_band_edges_on_r²SCAN's_structure_with_the_mean_potentials_aligned": {"r²SCAN": {"valence_band_top_eV": 0.0, "conduction_band_bottom_eV": 2.01}, "HSE06": {"valence_band_top_eV": -0.96, "conduction_band_bottom_eV": 2.31}}, "host_static_permittivity_in_r²SCAN_principal_values": [10.9, 10.9, 10.9], "r²SCAN": {"moments_and_shares": "within VASP's atomic spheres", "by_charge": {"+4": {"nearest_atoms_Å": {"O": [1.87, 1.93, 1.94, 1.94, 1.95, 1.95]}, "largest_move_of_a_host_atom_Å": 2.81, "the_cell's_moment_μB": 3, "moment_on_the_guest_μB": 2.9, "highest_filled_orbital": {"eV": -0.03, "percent_on_the_guest": 0}, "lowest_empty_orbital": {"eV": 1.84, "percent_on_the_guest": 60}}, "+3": {"nearest_atoms_Å": {"O": [1.91, 1.96, 1.97, 1.99, 2.19, 2.21]}, "largest_move_of_a_host_atom_Å": 2.74, "the_cell's_moment_μB": 4, "moment_on_the_guest_μB": 3.72, "highest_filled_orbital": {"eV": 1.05, "percent_on_the_guest": 58}, "lowest_empty_orbital": {"eV": 2.35, "percent_on_the_guest": 63}}, "+2": {"nearest_atoms_Å": {"O": [2.0, 2.07, 2.08, 2.13, 2.5]}, "largest_move_of_a_host_atom_Å": 1.42, "the_cell's_moment_μB": 5, "moment_on_the_guest_μB": 4.45, "highest_filled_orbital": {"eV": 1.17, "percent_on_the_guest": 65}, "lowest_empty_orbital": {"eV": 2.65, "percent_on_the_guest": 1}}}}, "HSE06": {"moments_and_shares": "Hirshfeld's and Voronoi's, in our DFT code", "by_charge": {"+4": {"is_settled": false, "nearest_atoms_Å": {"O": [1.86, 1.92, 1.93, 1.93, 1.94, 1.94]}, "largest_move_of_a_host_atom_Å": 2.8, "the_cell's_moment_μB": 3, "moment_on_the_guest_μB": 2.91, "highest_filled_orbital": {"eV": -0.02, "percent_on_the_guest": 0}, "lowest_empty_orbital": {"eV": 3.21, "percent_on_the_guest": 52}}, "+3": {"is_settled": false, "nearest_atoms_Å": {"O": [1.89, 1.94, 1.96, 1.98, 2.19, 2.2]}, "largest_move_of_a_host_atom_Å": 2.74, "the_cell's_moment_μB": 4, "moment_on_the_guest_μB": 3.67, "highest_filled_orbital": {"eV": 0.71, "percent_on_the_guest": 38}, "lowest_empty_orbital": {"eV": 3.92, "percent_on_the_guest": 4}}, "+2": {"is_settled": false, "nearest_atoms_Å": {"O": [2.0, 2.08, 2.08, 2.13, 2.49]}, "largest_move_of_a_host_atom_Å": 1.42, "the_cell's_moment_μB": 5, "moment_on_the_guest_μB": 4.48, "highest_filled_orbital": {"eV": 0.99, "percent_on_the_guest": 50}, "lowest_empty_orbital": {"eV": 3.96, "percent_on_the_guest": 1}}}}, "DD-RSH-CAM": {"moments_and_shares": "Hirshfeld's and Voronoi's, in our DFT code", "by_charge": {"+5": {"is_settled": false, "nearest_atoms_Å": {"O": [1.85, 1.9, 1.92, 1.93, 1.93, 1.93]}, "largest_move_of_a_host_atom_Å": 2.8, "the_cell's_moment_μB": 4, "moment_on_the_guest_μB": 3.11, "highest_filled_orbital": {"eV": 0.09, "percent_on_the_guest": 0}, "lowest_empty_orbital": {"eV": 3.83, "percent_on_the_guest": 0}}, "+3": {"is_settled": false, "nearest_atoms_Å": {"O": [1.89, 1.94, 1.97, 1.98, 2.18, 2.2]}, "largest_move_of_a_host_atom_Å": 2.74, "the_cell's_moment_μB": 4, "moment_on_the_guest_μB": 3.77, "highest_filled_orbital": {"eV": 0.25, "percent_on_the_guest": 20}, "lowest_empty_orbital": {"eV": 5.42, "percent_on_the_guest": 1}}, "+2": {"is_settled": false, "nearest_atoms_Å": {"O": [2.02, 2.09, 2.09, 2.13, 2.47]}, "largest_move_of_a_host_atom_Å": 1.42, "the_cell's_moment_μB": 5, "moment_on_the_guest_μB": 4.58, "highest_filled_orbital": {"eV": 0.53, "percent_on_the_guest": 33}, "lowest_empty_orbital": {"eV": 5.45, "percent_on_the_guest": 1}}}}}, "structure": {"host": {"relaxed_in": "r²SCAN", "relaxed_by": "our DFT code", "cell": {"a": 6.133, "c": 8.615}, "sites": [["Zn", "4a", 0, 0.225, 0], ["Zn", "4c", 0.2538, 0.2538, 0.375], ["Sn", "4b", 0.5, 0.2339, 0], ["O", "8d", 0.0103, 0.2554, 0.7561], ["O", "8d", 0.2574, 0.4776, 0.9901]], "starting_structure": "a calculated one from the Alexandria database"}, "defect_in_r²SCAN": {"supercell_vectors_Å": [[6.133, 6.133, -8.615], [6.133, -6.133, -8.615], [-6.133, 6.133, -8.615]], "the_16_nearest_atoms_from_the_guest_by_charge_Å": {"+4": [["O", -1.38, -1.26, 0.05], ["O", -0.02, 0.05, 1.93], ["O", 0.03, 0.01, -1.94], ["O", 1.45, 1.3, -0.08], ["O", 1.37, -1.39, -0.02], ["O", -1.43, 1.32, 0.04], ["Zn", -0.5, -2.96, -0.15], ["Sn", -1.47, 1.55, 2.16], ["Zn", -1.42, -1.5, 2.23], ["Sn", 1.45, 1.52, -2.21], ["Zn", 1.4, -1.55, -2.23], ["Sn", 3.08, -0.14, -0.02], ["Sn", -3.1, -0.12, -0.03], ["O", -2.9, 0.02, 2.03], ["O", 2.88, 0.0, -2.07], ["Zn", 1.53, 3.05, 1.07]], "+3": [["O", -1.43, -1.26, 0.07], ["O", 1.48, 1.27, -0.08], ["O", -0.05, 0.06, 1.97], ["O", 0.03, -0.02, -1.99], ["O", -1.65, 1.44, 0.08], ["O", 1.53, -1.59, -0.07], ["Zn", -0.47, -2.91, -0.14], ["Sn", 1.45, 1.48, -2.19], ["Zn", -1.43, -1.49, 2.22], ["Sn", -1.5, 1.56, 2.14], ["Zn", 1.41, -1.58, -2.2], ["Sn", 3.07, -0.2, -0.02], ["Sn", -3.11, -0.09, -0.02], ["Zn", 1.52, 3.01, 1.07], ["Zn", 1.56, -0.03, 3.2], ["O", 2.9, -0.02, -2.08]], "+2": [["O", 1.64, -1.11, 0.29], ["O", -0.13, 0.55, -2.0], ["O", -1.76, -1.1, -0.06], ["O", -0.08, 0.36, 2.1], ["O", 1.47, 2.02, 0.03], ["Zn", -1.13, -1.22, -1.95], ["Zn", -0.15, 2.24, 1.27], ["O", -1.72, 2.0, 0.07], ["Sn", 1.49, -1.02, 2.36], ["Zn", -1.68, -0.94, 2.37], ["Zn", 3.14, 0.43, 0.13], ["Sn", 1.42, 1.93, -2.08], ["Zn", -3.14, 0.47, 0.12], ["Zn", -1.7, 1.93, -2.08], ["O", -0.09, -2.43, 2.37], ["O", 2.87, 0.52, -1.97]]}}}, "notes": {"on all the methods": ["Charges from +5 to +1 were calculated, in a supercell of 112 atoms whose images lie 12.2 Å apart. There, at one mean-value k-point, away from Γ, VASP relaxed 97 defect structures with PBEsol, and then, with r²SCAN, the best at each charge that the defect held. A relaxation stops, often at its first step in the second functional, once it is predicted to gain under 4 meV more in the first or 8 meV in the second (16 after its first step), and that gain is counted. One that runs out of steps may have up to 50 meV left. The size correction (after Kumagai and Oba) uses a static permittivity of 10.9. Of the structures in PBEsol, 36 began from random places, at charges of +4, +3 and +2. Where PBEsol left other forms near the best there, the lowest few were relaxed in r²SCAN too. Last, four in PBEsol began from the best structure of a nearby charge. That stage, with its finds carried to nearby charges, lowered the first supercell's own state by 0.13 eV at +2.", "Only its likeliest places and some random ones were calculated, so a lower one may have been missed.", "A guest that takes a host atom's site, and leaves that atom between the others, can count as this defect too, but the search often misses such forms. The values aren't compared with those of the two as separate defects, which may cost less.", "Only the nearest neighbours are listed, so longer bonds may be left out.", "Every value leaves out spin–orbit coupling, which in r²SCAN hardly changes the host's gap.", "The host was relaxed with its symmetry kept. On a coarser k-mesh that both codes took, VASP's gap with the supercell's PAW files differs from our DFT code's in HSE06 by −0.052 eV (−1.6%), and in DD-RSH-CAM by −0.070 eV (−1.5%). The conduction-band bottom is set by our DFT code's gap, so depths below it from VASP's cells would change by as much against VASP's own.", "DD-RSH-CAM's share of exact exchange comes from the electronic permittivity in r²SCAN, and wasn't made self-consistent. Fitted to the screening in the random-phase approximation on r²SCAN's bands, its inverse range is 1.46 Å⁻¹.", "The search can still miss a lower structure. In 91 settled defects of a random sample, twelve further random starting structures at each charge that they held lowered the least energy at some Fermi level by over 0.1 eV in 11, in r²SCAN's first supercell. The median of those falls was 0.4 eV (17% of the gap), and the largest 1.9 eV. Counting unstable charges too, 27 of 424 states fell by over 0.1 eV. This record's values include no such further random structures.", "At a charge of +2, the stage with random starts replaced the search's earlier state, for a gain of under 0.5 eV. That earlier state didn't go on to any larger supercell or hybrid, where it could be the lower. ", "To scale any error here, 0.1 eV is 3.1% of this crystal's gap in HSE06. The tests and other runs of ours that the methods' notes cite mostly used earlier builds of the programs."], "on r²SCAN": ["At a charge of +5, HSE06's search found another spin lower, by up to 2.46 eV. That may not have been run or counted in r²SCAN, so its energy there may be too high, and a level wrong or missing.", "Aligned by the mean electrostatic potential, HSE06's valence-band top lies 0.96 eV below r²SCAN's, and its conduction-band bottom 0.30 eV above r²SCAN's, whose gap is 2.01 eV with the supercell's settings. Unless it is said below, a deep level stays put while those edges move, so its depth changes by that edge's shift.", "With r²SCAN, VASP also relaxed the states that are stable or nearly so in a larger supercell, of 280 atoms whose images lie 16.2 Å apart, and corrected them likewise. That changed their energies by +0.17 eV at +4, +0.16 eV at +3 and +0.05 eV at +2. The results include those changes, while the structures and the relaxation that follows a capture are the first cell's. Any other charge takes the change of the nearest one that was repeated. Counting from the valence-band top, the first cell alone gave (+4/+3) at 1.37 eV; (+3/+2) at 2.34 eV; (+2/+1) not settled; (+1/0) not settled. A still larger cell might move (+3/+2) and the formation energy by up to as much again, either way.", "The level (+2/+1) isn't given: a further electron may well be held like the one before it, but this method can't show how deeply. It isn't known whether the defect can turn negative.", "At a charge of +3, with four unpaired electrons and 95% of the atoms' spin on one Mn, it has 6 O at 1.91 to 2.21 Å, and one Zn atom has moved 2.7 Å away from it. At a charge of +2, with five unpaired electrons and 93% of the atoms' spin on one Mn, it has 4 O at 2.00 to 2.13 Å, and one Zn atom has moved 1.4 Å away from it. At a charge of +4, with three unpaired electrons and 94% of the atoms' spin on one Mn, it has 6 O at 1.87 to 1.95 Å, and one Zn atom has moved 2.8 Å away from it.", "These energies put the crystal 7 meV per atom above its competing phases of other formulas, which is within the functional's error, so it is taken as level with them, which narrows the chemical potentials' range or fixes them. From its element at 0 K, whatever else that would form, it costs 1.30 eV less.", "At a charge of +4 the defect can capture an electron from the conduction-band bottom, which frees 1.91 eV. The atoms then move, by 2.4 amu^½ Å in mass-weighted distance. Any error in HSE06's gap passes into these energies. With the atoms held, the captured electron's level lies near its band as the supercell's own run has that, which needn't be at the edge from which these energies count. So it may be mixed with that band's states, which would weaken the forces, and the relaxation energy, the phonons' energy, the Huang–Rhys factor, the barrier and any emission aren't settled. This isn't the light of a transition within Mn's own d or f shells, which wasn't calculated. In our tests of an earlier version of this method in GaN, emission peaks were 0.15 to 0.9 eV too low, or 4 to 26% of its gap.", "Where Mn has a partly filled d or f shell, its levels are less sure, since r²SCAN misplaces such a shell.", "These further numbers aren't settled. By r²SCAN's own states, at +5, +4, +3, +2 and +1, (+2/+1) lies 1.93 eV inside the conduction band. A carrier in a wide orbital is counted from its band edge there, and moves with it from r²SCAN to HSE06. The energy of so spread an electron depends on the cell. At its one k-point, the perfect crystal's lowest empty level lies 0.71 eV above the conduction-band bottom.", "Whether a charge more negative than +1 is stable isn't known, since that turns on an energy that this method can't give.", "These numbers aren't settled, and are only for information. With the Fermi level at the valence-band top, the formation energy came out at −0.30 eV or less at a charge of +1 and 2.94 eV or less at 0. A bound isn't a run's energy, but that of the next charge with a weakly bound carrier added.", "No formation energy is given at a charge of +5, where the spin that lay lowest in PBEsol had some of its charge in a band, so that the one that was kept may be an excited state.", "O₂ is taken as no richer than at 1000 K and 1 bar, and all else is at 0 K. With the Fermi level less than 1.90 eV above the valence-band top its energy is below zero, so it would form until it had pushed the Fermi level back.", "The size correction reaches 2.6 eV in the first supercell, so the energy at a charge of +4 is less sure. HSE06 often makes so wide a gap too narrow, by a few tenths of an eV or, in the widest, by over 2 eV, so levels may lie further from one edge or both than is given, and one just inside the true gap may be missed. The edges' error also passes into the formation energies of charged states, and of those with a shallow or localised carrier.", "The chemical potentials rest on energies at 0 K in r²SCAN, by our DFT code, of the elements, the host and any competing phases, each relaxed within its symmetry and searched for lower magnetic states in small cells. Those phases were picked from lists of known and predicted crystals by earlier calculations and learned potentials' estimates, so one may have been missed. Unmeasured cells that seem to be only the host with a little of the guest weren't counted.", "At a charge of +4 and +3 it has in effect taken one Zn's site in the first supercell, so the atom without a site is the host's."], "on HSE06": ["Our DFT code then relaxed the perfect cell and eight of the defect's structures in HSE06, on the same lattice. The perfect cell's atoms moved by up to 0.02 Å, which gained 0.13 eV, and the defect's structures were given the same moves beforehand. The valence-band top and the gap of 3.31 eV are HSE06's by our DFT code for the crystal's own cell, whose atoms were relaxed likewise, but on a k-mesh and with its symmetry kept. That widened the gap by 0.04 eV.", "At each structure's end our DFT code searched for a lower electronic state, with the net spin free. The atoms were held in that search, so it can miss a state that is lower only once they have moved. At a charge of +5 the state that counts is that search's, with two unpaired electrons, and lies 2.46 eV below the state with no net spin from which the search began, which is part of its gain on relaxing.", "At a charge of +5 the defect was also relaxed from the structure and spin that it has in DD-RSH-CAM, which gave no clearly lower state that it holds tightly.", "With r²SCAN, VASP also relaxed the states that are stable or nearly so in a larger supercell, of 280 atoms whose images lie 16.2 Å apart, and corrected them likewise. That changed their energies by +0.17 eV at +4, +0.16 eV at +3 and +0.05 eV at +2. HSE06 wasn't run in that cell, and its energies at those charges are given the same changes. A still larger cell might move a level by up to as much again, either way. Any other charge takes the change of the nearest one that was repeated.", "As the Fermi level rises through the gap, the defect's charge seems to go from +4 to +3, then +2, then +1, then 0. (+4/+3) lies 0.85 eV above the valence-band top and 2.46 eV below the conduction-band bottom. (+3/+2) lies 2.00 eV above the valence-band top and 1.31 eV below the conduction-band bottom. (+2/+1) isn't settled: at a charge of +1, a further electron may well be held like the one before it, but this method can't show by how much. (+1/0) isn't settled: at a charge of +1, a further electron may well be held like the one before it, but this method can't show by how much. It isn't known whether the defect can turn negative.", "Counting from the valence-band top, the study from r²SCAN's energies, in HSE06's gap of 3.27 eV on r²SCAN's structure, has (+4/+3) at 1.36 eV; (+3/+2) at 2.24 eV; (+2/+1) not settled; (+1/0) not settled. Not all of that study's levels are settled.", "At a charge of +3, with four unpaired electrons and 92% of the atoms' spin on one Mn, it has 6 O at 1.89 to 2.20 Å, and one Zn atom has moved 2.7 Å away from it. At a charge of +4, with three unpaired electrons and 95% of the atoms' spin on one Mn, it has 6 O at 1.86 to 1.94 Å, and one Zn atom has moved 2.8 Å away from it. At a charge of +2, with five unpaired electrons and 90% of the atoms' spin on one Mn, it has 4 O at 2.00 to 2.13 Å, and one Zn atom has moved 1.4 Å away from it.", "In HSE06 some of the charge is in a band at a charge of +1, so that state is left out.", "The defect's own relaxation in HSE06 gained 2.69 eV at +5, 0.04 eV at +4, 0.03 eV at +3 and 0.03 eV at +2.", "At a charge of +2 the defect can capture a hole from the valence-band top, which frees 2.00 eV. The atoms then rearrange, by 34.4 amu^½ Å in mass-weighted distance, and give 2.17 eV to phonons, which is more than that, so it gives off no light. Of that relaxation, 0.41 eV is the correction for the cell's size, mostly for the ions' polarisation beyond it. The motion and its forces are only those within the cell. An atom moves by 1.5 Å or more, even to the nearest copy of the final structure. Any error in HSE06's gap passes into these energies. So this capture's relaxation probably includes a step from one well to another, which one pair of parabolas doesn't describe, and no phonon energy, Huang–Rhys factor, barrier or width is given. This isn't the light of a transition within Mn's own d or f shells, which wasn't calculated. This hybrid's light, as it's calculated here, wasn't checked against measurement.", "Where Mn has a partly filled d or f shell, its levels are less sure, since its starting structures and spins come from semilocal functionals, and a hybrid too can misplace such a shell.", "These further numbers aren't settled. Another state at a charge of +5 isn't counted, since a carrier is held only weakly or loosely, and a distortion that wasn't calculated might trap it. A state at a charge of +1 isn't counted, since some of the charge is in a band. If they are counted, then by HSE06's own states, at +5, +4, +3, +2 and +1, (+5/+4) lies 0.03 eV above the valence-band top, and (+2/+1) lies 0.32 eV inside the conduction band. The energy of so spread an electron depends on the cell. At its one k-point, the perfect crystal's lowest empty level lies 0.71 eV above the conduction-band bottom, and the electron gains up to 0.10 eV by exchange with itself.", "HSE06 often makes so wide a gap too narrow, by a few tenths of an eV or, in the widest, by over 2 eV, so levels may lie further from one edge or both than is given, and one just inside the true gap may be missed.", "At a charge of +4 and +3 it has in effect taken one Zn's site in the first supercell, so the atom without a site is the host's."], "on DD-RSH-CAM": ["Our DFT code then relaxed the perfect cell and seven of the defect's structures in DD-RSH-CAM, on the same lattice. The perfect cell's atoms moved by up to 0.04 Å, which gained 0.55 eV, and the defect's structures were given the same moves beforehand. The valence-band top and the gap of 4.78 eV are DD-RSH-CAM's by our DFT code for the crystal's own cell, whose atoms were relaxed likewise, but on a k-mesh and with its symmetry kept. That widened the gap by 0.08 eV. DD-RSH-CAM's share of exact exchange falls from 100% at short range to 24% at long range, which is the inverse of the crystal's electronic permittivity, and is half way between at 0.3 Å.", "At a charge of +5 the last holes include some on the host's atoms, up to 6.4 Å from the guest. Their level of 1.14 eV is hardly deeper, if at all, than that of a hole in the perfect crystal, which we estimate at 1.23 eV. So that charge isn't counted. Whether a charge more positive than +3 is stable isn't known.", "At each structure's end our DFT code searched for a lower electronic state, with the net spin free. The atoms were held in that search, so it can miss a state that is lower only once they have moved. For the states that count it found none more than 0.03 eV lower.", "With r²SCAN, VASP also relaxed the states that are stable or nearly so in a larger supercell, of 280 atoms whose images lie 16.2 Å apart, and corrected them likewise. That changed their energies by +0.17 eV at +4, +0.16 eV at +3 and +0.05 eV at +2. DD-RSH-CAM wasn't run in that cell, and its energies at those charges are given the same changes. A still larger cell might move a level by up to as much again, either way. Any other charge takes the change of the nearest one that was repeated.", "As the Fermi level rises through the gap, the defect's charge seems to go from +5 to +3, then +2, then +1, then 0. (+5/+3) isn't settled, and came out 1.14 eV above the valence-band top and 3.64 eV below the conduction-band bottom. It takes more than one electron at once, but there the charge +4 lies 0.00 eV higher, so near that a negative U isn't shown. (+3/+2) lies 2.64 eV above the valence-band top and 2.14 eV below the conduction-band bottom. (+2/+1) isn't settled: at a charge of +1, a further electron may well be held like the one before it, but this method can't show by how much. (+1/0) isn't settled: at a charge of +1, a further electron may well be held like the one before it, but this method can't show by how much. It isn't known whether the defect can turn negative.", "Counting from the valence-band top, the study from r²SCAN's energies, in HSE06's gap of 3.3 eV, has (+4/+3) at 1.36 eV; (+3/+2) at 2.24 eV; (+2/+1) not settled; (+1/0) not settled. That puts (+4/+3) 1.91 eV and (+3/+2) 1.03 eV below HSE06's conduction-band bottom. Not all of that study's levels are settled.", "At a charge of +3, with four unpaired electrons and 94% of the atoms' spin on one Mn, it has 6 O at 1.89 to 2.20 Å, and one Zn atom has moved 2.7 Å away from it. At a charge of +2, with five unpaired electrons and 92% of the atoms' spin on one Mn, it has 4 O at 2.02 to 2.13 Å, and one Zn atom has moved 1.4 Å away from it.", "In DD-RSH-CAM some of the charge is in a band at a charge of +1, so that state is left out.", "The defect's own relaxation in DD-RSH-CAM gained 0.89 eV at +5, 0.09 eV at +4, 0.06 eV at +3 and 0.05 eV at +2.", "At a charge of +2 the defect can capture a hole from the valence-band top, which frees 2.64 eV. The atoms then rearrange, by 34.4 amu^½ Å in mass-weighted distance, and give 2.49 eV to phonons, so the emission peaks at 0.15 eV. Of that relaxation, 0.44 eV is the correction for the cell's size, mostly for the ions' polarisation beyond it. The motion and its forces are only those within the cell. An atom moves by 1.5 Å or more, even to the nearest copy of the final structure. Any error in DD-RSH-CAM's gap passes into these energies. So this capture's relaxation probably includes a step from one well to another, which one pair of parabolas doesn't describe, and no phonon energy, Huang–Rhys factor, barrier or width is given. This isn't the light of a transition within Mn's own d or f shells, which wasn't calculated. By these energies so much of what the capture frees goes to phonons that it would hardly give light, so its peak is only for information. This hybrid's light, as it's calculated here, wasn't checked against measurement.", "Where Mn has a partly filled d or f shell, its levels are less sure, since its starting structures and spins come from semilocal functionals, and a hybrid too can misplace such a shell. At a charge of +5 the correction for the cell's size is 2.6 eV. It takes the charge as a point, and hasn't been tested here at so high a charge, so what rests on that state is less sure than usual.", "These further numbers aren't settled. A state at a charge of +1 isn't counted, since some of the charge is in a band. If it is counted, then by DD-RSH-CAM's own states, at +5, +4, +3, +2 and +1, (+2/+1) lies 0.02 eV inside the conduction band. The energy of so spread an electron depends on the cell. At its one k-point, the perfect crystal's lowest empty level lies 0.74 eV above the conduction-band bottom, and the electron gains up to 0.40 eV by exchange with itself.", "In our tests on oxides of Zn, Cd or main-group metals, DD-RSH-CAM's gap was usually wider than the measured one, in nine of them by 0.7 eV on average. So this gap may be too wide, and levels may lie nearer one edge or both than is given.", "The search can miss holes that are trapped on separate anions, and the hybrid was given a further start for them only where its notes say so, on one choice of atoms. So a state with several holes may lie lower than any here, by some tenths of an eV or more, which would move or add levels on the valence band's side.", "At a charge of +5 and +3 it has in effect taken one Zn's site in the first supercell, so the atom without a site is the host's."]}, "run_times": ["HSE06 single point, with a search for lower states, in our DFT code (112 atoms): 18 s on one H100.", "HSE06 relaxation, with a search for lower states, in our DFT code (112 atoms): 21 s on one H200.", "HSE06 band edges of the host in our DFT code (28 atoms): 30 s on 16 vCPUs (AMD EPYC).", "HSE06 relaxation of the host's own cell in our DFT code (28 atoms): 87 s on 8 vCPUs (AMD EPYC).", "HSE06 band edges of the host in our DFT code (28 atoms): 61 s on 8 vCPUs (AMD EPYC).", "HSE06 relaxation, with a search for lower states, in our DFT code, 9 runs (113 atoms): 803 to 5,398 s each on 16 vCPUs (AMD EPYC, Intel Xeon).", "DD-RSH-CAM single point, with a search for lower states, in our DFT code, 2 runs (112 to 113 atoms): 419 to 824 s each on 16 vCPUs (AMD EPYC).", "DD-RSH-CAM relaxation, with a search for lower states, in our DFT code, 10 runs (112 to 113 atoms): 544 to 11,945 s each on 16 vCPUs (AMD EPYC, Intel Xeon).", "DD-RSH-CAM band edges of the host in our DFT code (28 atoms): 41 s on 16 vCPUs (AMD EPYC).", "DD-RSH-CAM relaxation of the host's own cell in our DFT code (28 atoms): 169 s on 8 vCPUs (Intel Xeon).", "DD-RSH-CAM band edges of the host in our DFT code (28 atoms): 123 s on 8 vCPUs (AMD EPYC).", "HSE06 single point, with a search for lower states, in our DFT code (113 atoms): 1,116 s on 16 vCPUs (Intel Xeon).", "HSE06 single point of a reference in our DFT code (29 atoms): 1,838 s on 8 vCPUs (AMD EPYC).", "r²SCAN single point, with a search for lower states, in our DFT code, 4 runs (112 to 113 atoms): 63 to 313 s each on 16 vCPUs (AMD EPYC, Intel Xeon).", "r²SCAN single point of a reference in our DFT code (29 atoms): 104 s on 8 vCPUs (AMD EPYC)."]}